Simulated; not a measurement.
{"formula": "CaScPt2Ga4", "space_group": "Amm2", "property": "plasma frequency and Fermi velocity", "method": {"name": "r²SCAN", "program": "The DFT code and BoltzTraP2 26.3.1", "known_error": "In our tests on 28 metals, its plasma frequencies missed the measured ones by 13% in the median and were mostly too high, most of all in the magnets Fe and FeSn, at 1.7 and 2.6 times the measured."}, "notes": ["BoltzTraP2 interpolated the bands from 1623 irreducible k-points. The sums over the Fermi surface are at 300 K, without spin–orbit coupling. The plasma frequency is Drude's, unscreened. All electrons are taken to have one mean free path λ, which isn't calculated. Correlations that make electrons heavier are left out."], "structure": {"cell": {"a": 6.671, "b": 4.281, "c": 9.938}, "sites": [["Ca", "2a", 0, 0, 0], ["Sc", "2b", 0.5, 0, 0.1657], ["Pt", "2a", 0, 0, 0.2863], ["Pt", "2b", 0.5, 0, 0.8783], ["Ga", "4c", 0.2027, 0, 0.7123], ["Ga", "4c", 0.3061, 0, 0.4481]], "relaxed_in": "r²SCAN", "starting_structure": "a calculated one from the Open Quantum Materials Database"}, "values": {"plasma_frequency_eV": 4.67, "rms_fermi_velocity_1e5_m_per_s": 5.85, "resistivity_times_mean_free_path_1e-16_ohm_m2": 14.1, "lowest_plasma_frequency_eV": 4.09, "highest_plasma_frequency_eV": 5.48, "resistivity_times_mean_free_path_along_best_axis_1e-16_ohm_m2": 10.5, "resistivity_times_mean_free_path_along_worst_axis_1e-16_ohm_m2": 19.1}, "ground_state": {"method": "r²SCAN", "program": "dft", "energy_above_hull_meV_per_atom": 21, "magnetic_order": "none"}, "notes_on_the_results": {"notes": ["The plasma frequency is 5.48 eV along b, 4.31 along c and 4.09 along a, with a root mean square of 4.67. On their own k-mesh, these sums have 0.43 states per eV and atom at the Fermi level.", "The resistivity times λ is 10.5 × 10⁻¹⁶ Ω m² along b, 15.5 along c and 19.1 along a, with a harmonic mean of 14.1."]}, "run_times": {"this_property": ["r²SCAN single point with band energies (8 atoms, 288 k-points, bands at 108 k-points): 29 s on 4 vCPUs (AMD EPYC).", "r²SCAN single point with band energies, 6 runs (8 atoms, 288 k-points): from 11 s (bands at 320 k-points) to 35 s (bands at 1,623 k-points) on 16 vCPUs (AMD EPYC), summing to 1.9 min.", "BoltzTraP2, band interpolation and Boltzmann transport, 4 runs (8 atoms, 6 bands): from 7 s (108 irreducible k-points) to 23 s (1,623 irreducible k-points) on 4 vCPUs (AMD EPYC), summing to 47 s.", "Together these used 36 vCPU-minutes."]}}